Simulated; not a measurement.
{"formula": "Ba2RhRuO6", "space_group": "C2/m", "property": "magnetic ordering temperature, exchange couplings and magnons", "method": {"name": "r²SCAN linear response, with a classical Monte Carlo", "program": "The DFT code and UppASD 6.0.2"}, "notes": ["These values belong to the calculated collinear order, which may well not be the real one, and another order would have others.", "The spins are turned slightly, with all the electrons free to relax, and the energy is mapped on E = −Σ J e·e over pairs of unit vectors, so a positive J favours parallel spins.", "The Curie–Weiss temperature is much rougher than an ordering temperature, and can have the wrong sign where couplings compete.", "A coupling's neighbours are the number of such pairs that an atom of its first site has, on average.", "An element's sites are numbered as they come in the structure.", "The remaining notes are on the crystal's structure and ground state.", "Without a U, r²SCAN can turn an insulating oxide or halide with moments into a metal.", "r²SCAN can give a metal moments that are too large, or that the real one lacks, and can choose the wrong order."], "caution": "Some of these results are doubtful; see the notes after them.", "structure": {"cell": {"a": 9.84, "b": 5.678, "c": 5.701, "beta": 125.38}, "sites": [["Ba", "4i", 0.2502, 0, 0.7501], ["Rh", "2a", 0, 0, 0], ["Ru", "2d", 0, 0.5, 0.5], ["O", "4i", 0.2551, 0, 0.2295], ["O", "8j", 0.0134, 0.2548, 0.2687]], "relaxed_in": "r²SCAN", "starting_structure": "a calculated one from the Alexandria database"}, "values": {"curie_temperature_K": 133, "mean_field_temperature_K": 171, "curie_weiss_temperature_K": 171, "model_keeps_the_order": true, "magnon_bandwidth_meV": 43, "spin_wave_stiffness_meV_Å2": 127, "exchange_stiffness_pJ_per_m": 1.2, "mean_spins_with_what_they_induce_μB": {"Ru": 3.0}, "chief_couplings": [{"pair": "Ru–Ru", "distance_Å": 5.68, "neighbours": 8, "J_meV": 3.67}, {"pair": "Ru–Ru", "distance_Å": 5.68, "neighbours": 2, "J_meV": 2.12}, {"pair": "Ru–Ru", "distance_Å": 5.7, "neighbours": 2, "J_meV": 1.6}, {"pair": "Ru–Ru", "distance_Å": 8.02, "neighbours": 2, "J_meV": 2.84}, {"pair": "Ru–Ru", "distance_Å": 8.05, "neighbours": 4, "J_meV": 2.61}, {"pair": "Ru–Ru", "distance_Å": 9.84, "neighbours": 16, "J_meV": {"from": -0.15, "to": -0.07}}, {"pair": "Ru–Ru", "distance_Å": 11.36, "neighbours": 8, "J_meV": -0.37}, {"pair": "Ru–Ru", "distance_Å": 11.36, "neighbours": 2, "J_meV": -0.2}, {"pair": "Ru–Ru", "distance_Å": 11.4, "neighbours": 2, "J_meV": -0.29}]}, "ground_state": {"method": "r²SCAN", "program": "dft", "energy_above_hull_meV_per_atom": 45, "magnetic_order": "ferromagnetic"}, "notes_on_the_results": {"notes": ["An oxide or a halide without a gap is often a false metal, whose couplings can be far from the real crystal's.", "In this calculation it is a metal. The moments on Rh (0.26 μB), O1 (0.15 μB) and O2 (0.15 μB) count as induced, and not as spins. Induced moments are by Hirshfeld's partitioning.", "All of one atom's couplings add up to: Ru +44.2 meV. The model fades them out between 12 and 24 Å, and each sum is of the faded ones, though the chief couplings are given whole.", "In the model this order is stable against every small turn, so no spiral, canting or other order lies lower.", "The magnons are from linear spin-wave theory without anisotropy. The higher magnons would be broadened by the electrons' spin flips.", "The response is on a k-mesh of 729 points, with a smearing of 0.1 eV.", "A metal's distant couplings converge slowly. In our test on 142 metals of up to 16 atoms, by the force theorem, a k-mesh 1.5 times as fine, with the couplings faded out by 36 Å, changed the mean-field temperature by a median 1%. It changed those stiffnesses and magnon speeds that we would give as values by a median 3%, and one in ten by over 14%, and it reversed the order's stability against small turns in 9 of the metals.", "The remaining notes are on the crystal's structure and ground state.", "The ground state leaves out spin–orbit coupling, which is strong on Ru, and can change or remove the moments, and with them the order and any gap."]}, "run_times": {"this_property": ["r²SCAN single point (10 atoms, 5×5×5 k-mesh, spin-polarised, light settings): 27 s on 4 vCPUs (Intel Xeon).", "r²SCAN single point with exchange couplings (10 atoms, 9×9×9 k-mesh, spin-polarised): 6.2 min on 8 vCPUs (Intel Xeon).", "UppASD, classical Heisenberg Monte Carlo temperature scan with the model's ground state and spin waves (1 spin and 214 couplings per cell, supercells of some thousands of spins): 3.2 min on 2 vCPUs (AMD EPYC).", "Together these used 58 vCPU-minutes."]}}